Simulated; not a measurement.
{"material": "amorphous SiO₂/largely crystalline HfO₂ with an oxide layer of B, at 10.9×10¹⁴ cations/cm²", "family": "thinner and thicker dipole layers between amorphous silica and largely crystalline hafnia", "design": {"dopant": "B", "codopant": null, "share": 50, "cations": 12}, "added_cations_1e14_per_cm2": {"B": 10.88}, "method": "Learned potentials made this structure. NEP89 quenched the two films, and PET-MAD relaxed them, and then, with every mass set to 25 u, melted the middle of the stack at 5000 K, held it at 3200 K for 4.5 ps, cooled it to 1400 K in 9 ps and then to 100 K, and relaxed it. r²SCAN at 500 eV (PAW, Γ point, dipole correction) then relaxed it for up to 12 steps, towards 0.12 eV/Å. Atoms tagged 0 stayed where the potentials put them, and those tagged 2 moved as one body. The undoped stacks' and crystalline oxides' values were calculated beforehand in the DFT code, with the same PAW files. A threshold shift is the vacuum step of a blank, which is the same stack with a layer of HfO₂, less this stack's. The blank's layer has as many cations as this one. What HSE06 adds to the blank is taken from a blank with eight. No cell was tested for whether bonds still join the silica to the hafnia.", "check_against_measurements": "At this dose the method failed its check. With La, Al and Y, mean shifts from the blank were 0.37 V off, where predicting no shift gives 0.29, though the three came out in the measured order. From the stack with no layer, which wasn't the check's zero, they were 0.20 V off. The measured values were interpolated or scaled from other doses, and the other elements and quantities are unchecked at this one. No measured shift was compared for B.", "limits": "There is no silicon channel, gate metal or fixed charge, and the layer was put at the interface by hand. The potentials have no explicit long-range electrostatics. PET-MAD's energies favour large dipoles more than r²SCAN's do, so it probably exaggerates differences between layers. The slab's free faces can set its gap. The melt's height is fixed by an assumed volume for each oxide, which the added thickness mostly repeats.", "note": "This is one small glass. Its step scatters from glass to glass by 0.6 to 1.2 V, depending on the layer, so only the mean of many is a prediction. A state's shares are as the DFT code divides it among the atoms, and another division would give other shares.", "zero_of_the_shifts": "The blank only adds HfO₂ to HfO₂, which should shift nothing, yet its vacuum step lies 0.41 ± 0.05 V from that of the stack with no layer, for an unknown cause. So the zero of these shifts is unsure by about that much, and those from the blank were mostly more negative than the measured ones. This layer's mean shift is negative from the blank and positive from the stack with no layer, so the calculation doesn't show which way it moves a threshold.", "threshold_shift_of_all_cells_V": {"mean": -0.184, "standard_error": 0.105, "cells": 127, "mean_from_the_stack_with_no_layer": 0.22}, "r2SCAN": {"vacuum_step_hafnia_less_silica_eV": -2.083, "slab_gap_eV": 4.241, "highest_filled_state_shares": {"O": 0.94, "Si": 0.0, "Hf": 0.06, "B": 0.0}, "lowest_empty_state_shares": {"O": 0.39, "Si": 0.0, "Hf": 0.61, "B": 0.0}, "threshold_shift_V": 0.279, "largest_force_left_eV_per_angstrom": 0.066, "dopants": {"B": {"effective_coordination_number": 3.06, "oxygen_bond_angstrom": 1.38, "share_of_its_oxygens_on_Si": 0.39, "share_of_its_oxygens_on_Hf": 0.52}}, "Si_O_Si_bridges": 41, "oxygens_on_one_Si": 14, "O_O_bonds": 0}, "structure_from_the_learned_potentials": {"cell_angstrom": [10.5, 10.5, 30.0], "elements": "O O Si O O O O O O Si Si O Si Si Si O O O Si O O O Si O O O Si Si O O Si O O O Si O Si O O Si O O O O O Si O Si O Si Si O O Si Si Si O O O O O Si O O O O Si Si O O O O Hf Hf O Hf O O Hf O Hf O O Hf Hf O Hf O Hf O O O O O O Hf O O O O O Hf O Hf O O Hf Hf O O Hf O O O O O O O O O Hf O O O O Hf O O Hf Hf Hf O O Hf O Hf Hf O O O O O Hf O O O O O O B B O O B O B B B O O O O B O B O O O B O B B B O", "tags": "100001000111110101000100000111101001000111011101100111001001000100101010111212121111222121222211111122111121212122212122121122121111222222221122111111111111111111111111111111", "positions_angstrom": [[8.591, 5.641, 16.03], [2.27, 1.735, 8.57], [4.449, 5.534, 6.372], [8.019, 7.15, 5.38], [8.524, 3.012, 6.604], [9.771, 5.696, 10.297], [5.318, 6.712, 5.632], [0.569, 9.319, 8.82], [6.514, 10.289, 7.87], [2.838, 0.787, 9.779], [1.306, 6.872, 12.654], [6.093, 8.488, 10.119], [8.229, 1.913, 11.717], [0.341, 10.456, 11.724], [6.81, 8.898, 8.688], [8.618, 5.108, 18.306], [5.598, 1.404, 6.007], [8.332, 9.076, 9.28], [6.651, 0.181, 6.272], [6.735, 7.722, 7.578], [9.37, 0.597, 8.024], [7.035, 4.167, 13.836], [8.494, 4.187, 7.717], [1.124, 5.967, 8.495], [9.398, 8.479, 7.071], [2.342, 7.92, 7.349], [1.857, 1.486, 6.982], [9.849, 4.039, 10.273], [4.153, 1.438, 10.526], [4.123, 5.638, 14.171], [7.196, 5.027, 15.132], [7.057, 4.287, 8.417], [5.71, 7.184, 12.466], [2.818, 5.676, 6.278], [5.484, 4.293, 8.762], [2.515, 4.134, 15.754], [4.62, 2.615, 6.505], [8.17, 0.663, 5.835], [8.886, 5.684, 7.301], [6.675, 8.247, 11.643], [2.184, 8.169, 13.098], [5.273, 3.93, 10.321], [1.88, 10.378, 6.75], [10.204, 7.126, 12.789], [8.914, 3.347, 11.345], [0.914, 5.69, 10.058], [4.791, 5.529, 7.968], [2.62, 5.442, 14.808], [6.663, 9.645, 12.476], [1.972, 9.331, 7.984], [1.638, 6.504, 7.029], [1.0, 4.074, 10.439], [9.512, 0.899, 11.652], [5.182, 6.838, 13.97], [9.27, 1.555, 6.7], [6.573, 7.714, 5.958], [1.711, 6.629, 11.083], [0.367, 1.914, 6.423], [4.869, 4.063, 5.773], [6.911, 1.755, 10.717], [4.868, 2.918, 8.106], [9.285, 6.987, 6.418], [3.149, 9.836, 8.976], [6.433, 6.433, 14.968], [9.59, 3.572, 8.745], [6.321, 9.27, 5.485], [5.408, 2.425, 11.026], [9.541, 9.507, 8.327], [1.581, 0.504, 10.804], [3.066, 2.214, 6.185], [1.641, 5.53, 13.503], [0.346, 6.641, 6.027], [6.889, 1.49, 19.16], [8.435, 4.299, 20.314], [8.126, 8.763, 16.417], [3.101, 0.711, 23.083], [10.118, 8.343, 21.162], [8.351, 9.803, 22.604], [4.798, 9.728, 20.536], [6.6, 7.398, 24.617], [1.12, 0.087, 16.804], [5.425, 2.753, 12.605], [9.991, 5.888, 20.76], [8.284, 9.306, 20.564], [10.101, 5.958, 23.094], [3.097, 4.584, 24.568], [8.354, 3.294, 24.19], [2.139, 9.019, 16.222], [4.852, 8.546, 24.188], [3.327, 8.378, 20.22], [1.352, 7.075, 22.802], [4.85, 1.829, 22.797], [4.851, 7.077, 22.799], [3.099, 9.835, 24.551], [3.392, 7.455, 17.488], [8.25, 7.235, 17.564], [1.473, 2.423, 19.338], [0.558, 2.052, 17.062], [4.833, 5.677, 19.31], [4.504, 8.165, 14.583], [10.099, 7.397, 24.617], [3.101, 5.958, 23.094], [3.008, 0.224, 21.003], [1.411, 9.425, 20.539], [4.177, 2.834, 18.568], [10.222, 0.414, 20.971], [6.6, 5.961, 23.091], [2.202, 3.152, 17.487], [10.105, 2.144, 24.611], [5.677, 10.18, 14.525], [8.351, 8.548, 24.189], [8.4, 0.139, 19.062], [8.356, 4.553, 22.611], [1.355, 1.828, 22.792], [1.346, 9.8, 22.604], [6.612, 0.511, 20.949], [6.603, 9.84, 24.56], [6.825, 5.786, 20.577], [4.856, 9.801, 22.605], [10.106, 4.587, 24.568], [2.885, 6.657, 19.198], [3.101, 2.141, 24.617], [6.534, 3.188, 20.343], [3.157, 3.027, 21.115], [4.846, 4.551, 22.612], [4.85, 3.294, 24.192], [8.511, 2.689, 18.93], [6.601, 4.587, 24.562], [10.18, 1.573, 19.326], [4.68, 4.028, 20.572], [1.513, 4.003, 20.604], [4.883, 0.566, 18.921], [8.35, 7.077, 22.8], [10.103, 0.709, 23.084], [6.601, 2.147, 24.613], [1.351, 8.544, 24.189], [6.601, 0.712, 23.086], [3.103, 7.395, 24.62], [10.1, 9.838, 24.559], [8.352, 1.828, 22.798], [3.007, 5.591, 21.009], [6.458, 8.546, 20.416], [1.354, 3.293, 24.19], [1.351, 4.549, 22.609], [9.917, 10.189, 15.902], [10.221, 8.993, 11.361], [8.191, 7.704, 11.73], [6.547, 6.882, 18.347], [10.08, 3.224, 20.763], [10.215, 7.244, 20.206], [6.107, 6.206, 19.45], [1.985, 4.83, 18.708], [5.914, 2.341, 14.88], [4.498, 9.501, 14.295], [3.066, 1.188, 17.366], [6.504, 2.792, 13.541], [9.512, 7.961, 11.941], [2.192, 9.504, 13.396], [1.086, 10.306, 13.189], [8.08, 9.967, 14.376], [2.13, 6.737, 15.649], [0.814, 10.258, 18.728], [6.833, 9.947, 13.814], [7.101, 4.091, 16.562], [4.03, 1.482, 18.306], [3.357, 10.109, 13.852], [1.03, 7.443, 19.587], [6.619, 1.369, 17.082], [2.597, 7.756, 16.428], [9.113, 7.716, 19.242], [8.71, 9.674, 15.57], [6.309, 1.866, 15.969], [8.179, 4.746, 17.087], [7.626, 1.954, 13.209]]}, "structure_after_r2SCAN": {"cell_angstrom": [10.5, 10.5, 30.0], "elements": "O O Si O O O O O O Si Si O Si Si Si O O O Si O O O Si O O O Si Si O O Si O O O Si O Si O O Si O O O O O Si O Si O Si Si O O Si Si Si O O O O O Si O O O O Si Si O O O O Hf Hf O Hf O O Hf O Hf O O Hf Hf O Hf O Hf O O O O O O Hf O O O O O Hf O Hf O O Hf Hf O O Hf O O O O O O O O O Hf O O O O Hf O O Hf Hf Hf O O Hf O Hf Hf O O O O O Hf O O O O O O B B O O B O B B B O O O O B O B O O O B O B B B O", "tags": "100001000111110101000100000111101001000111011101100111001001000100101010111212121111222121222211111122111121212122212122121122121111222222221122111111111111111111111111111111", "positions_angstrom": [[8.441, 5.776, 15.883], [2.27, 1.735, 8.57], [4.449, 5.534, 6.372], [8.019, 7.15, 5.38], [8.524, 3.012, 6.604], [9.633, 5.839, 10.171], [5.318, 6.712, 5.632], [0.569, 9.319, 8.82], [6.514, 10.289, 7.87], [2.812, 0.786, 9.774], [1.192, 7.182, 12.542], [6.023, 8.537, 10.079], [8.131, 2.127, 11.729], [0.249, 10.691, 11.732], [6.81, 8.898, 8.688], [8.386, 5.407, 18.181], [5.598, 1.404, 6.007], [8.328, 9.064, 9.277], [6.651, 0.181, 6.272], [6.735, 7.722, 7.578], [9.37, 0.597, 8.024], [6.813, 4.393, 13.732], [8.494, 4.187, 7.717], [1.124, 5.967, 8.495], [9.398, 8.479, 7.071], [2.342, 7.92, 7.349], [1.857, 1.486, 6.982], [9.741, 4.184, 10.252], [4.109, 1.453, 10.521], [3.957, 5.904, 14.21], [7.008, 5.217, 15.046], [7.057, 4.287, 8.417], [5.574, 7.312, 12.45], [2.818, 5.676, 6.278], [5.484, 4.293, 8.762], [2.188, 4.476, 15.63], [4.62, 2.615, 6.505], [8.17, 0.663, 5.835], [8.886, 5.684, 7.301], [6.517, 8.384, 11.63], [2.109, 8.465, 12.95], [5.208, 3.984, 10.31], [1.88, 10.378, 6.75], [10.104, 7.417, 12.794], [8.731, 3.583, 11.318], [0.785, 5.846, 10.042], [4.791, 5.529, 7.968], [2.4, 5.759, 14.685], [6.357, 9.806, 12.406], [1.972, 9.331, 7.984], [1.638, 6.504, 7.029], [0.868, 4.268, 10.547], [9.482, 1.206, 11.682], [5.035, 7.068, 13.963], [9.27, 1.555, 6.7], [6.573, 7.714, 5.958], [1.511, 6.935, 10.962], [0.367, 1.914, 6.423], [4.869, 4.063, 5.773], [6.842, 1.847, 10.728], [4.868, 2.918, 8.106], [9.285, 6.987, 6.418], [3.149, 9.836, 8.976], [6.285, 6.655, 14.961], [9.59, 3.572, 8.745], [6.321, 9.27, 5.485], [5.322, 2.48, 10.997], [9.541, 9.507, 8.327], [1.534, 0.568, 10.794], [3.066, 2.214, 6.185], [1.555, 5.802, 13.305], [0.346, 6.641, 6.027], [6.545, 1.807, 18.998], [8.064, 4.611, 20.156], [7.928, 9.007, 16.258], [2.727, 1.049, 22.884], [9.737, 8.678, 20.973], [7.976, 10.141, 22.405], [4.413, 10.078, 20.338], [6.225, 7.736, 24.418], [0.867, 0.438, 16.615], [5.269, 2.849, 12.557], [9.644, 6.225, 20.593], [7.894, 9.605, 20.374], [9.726, 6.297, 22.895], [2.722, 4.923, 24.369], [7.98, 3.632, 23.992], [1.906, 9.356, 16.095], [4.478, 8.884, 23.989], [2.951, 8.741, 19.988], [0.978, 7.413, 22.603], [4.475, 2.167, 22.598], [4.477, 7.415, 22.6], [2.724, 10.173, 24.352], [3.112, 7.697, 17.288], [7.952, 7.45, 17.364], [1.121, 2.764, 19.171], [0.197, 2.376, 16.908], [4.474, 6.091, 19.194], [4.404, 8.436, 14.533], [9.725, 7.735, 24.418], [2.727, 6.296, 22.895], [2.633, 0.563, 20.813], [1.026, 9.764, 20.342], [3.819, 3.236, 18.378], [9.893, 0.755, 20.771], [6.226, 6.299, 22.892], [1.822, 3.508, 17.335], [9.73, 2.482, 24.412], [5.56, 10.465, 14.494], [7.977, 8.887, 23.99], [8.051, 0.46, 18.908], [7.982, 4.891, 22.412], [0.981, 2.167, 22.593], [0.972, 10.138, 22.405], [6.245, 0.821, 20.766], [6.229, 10.179, 24.361], [6.489, 6.123, 20.407], [4.482, 10.14, 22.406], [9.731, 4.925, 24.37], [2.514, 7.002, 19.013], [2.726, 2.479, 24.418], [6.165, 3.515, 20.171], [2.788, 3.394, 20.927], [4.472, 4.889, 22.413], [4.476, 3.632, 23.994], [8.148, 3.008, 18.748], [6.227, 4.926, 24.363], [9.834, 1.9, 19.119], [4.309, 4.375, 20.365], [1.125, 4.352, 20.415], [4.508, 0.972, 18.773], [7.975, 7.416, 22.601], [9.728, 1.048, 22.885], [6.226, 2.485, 24.414], [0.977, 8.882, 23.99], [6.226, 1.05, 22.887], [2.729, 7.733, 24.421], [9.726, 10.177, 24.36], [7.978, 2.166, 22.599], [2.612, 5.938, 20.81], [6.06, 8.86, 20.208], [0.979, 3.631, 23.991], [0.977, 4.887, 22.41], [9.684, 10.47, 15.741], [10.035, 9.276, 11.377], [8.052, 7.937, 11.808], [6.243, 7.159, 18.149], [9.708, 3.548, 20.583], [9.841, 7.577, 20.021], [5.771, 6.572, 19.289], [1.574, 5.19, 18.524], [5.691, 2.608, 14.808], [4.384, 9.771, 14.26], [2.74, 1.563, 17.173], [6.328, 2.988, 13.484], [9.364, 8.239, 11.98], [2.094, 9.772, 13.352], [0.968, 10.562, 13.213], [7.925, 10.126, 14.173], [1.841, 7.103, 15.411], [0.482, 10.597, 18.519], [6.649, 10.155, 13.704], [6.861, 4.332, 16.498], [3.684, 1.877, 18.128], [3.247, 10.379, 13.822], [0.654, 7.788, 19.394], [6.321, 1.494, 16.95], [2.329, 8.072, 16.247], [8.732, 8.009, 19.059], [8.513, 9.9, 15.399], [6.03, 1.99, 15.838], [7.979, 4.962, 16.977], [7.494, 2.176, 13.214]]}, "run_times": ["melt and quench of 2 cells with the learned potential PET-MAD, 64 runs (174 atoms): 2,327 to 4,877 s each on 4 vCPUs (AMD EPYC, Intel Xeon).", "r²SCAN relaxation, 128 runs (174 atoms): 106 to 581 s each on 16 vCPUs (AMD EPYC, Intel Xeon).", "HSE06 single point, 4 runs (174 atoms): 406 to 969 s each on 16 vCPUs (AMD EPYC, Intel Xeon)."]}